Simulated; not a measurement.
{"formula": "Ta3Mo", "space_group": "P4/nmm", "property": "electric field gradients and quadrupole couplings", "method": {"name": "r²SCAN", "program": "dft", "known_error": "In our tests on 74 crystals, 83 quadrupole couplings of various elements lay typically 10% from the measured ones, and within 25% four times in five, though small ones can be far off."}, "notes": ["Spin–orbit coupling is left out, which can move the gradients at and beside Ta. In our tests it moved some heavy elements' by next to nothing, and Bi's in Bi₂Se₃ by over half."], "caution": "Some of these results are doubtful; see the notes after them.", "values": {"sites": null}, "structure": {"origin_choice": 2, "cell": {"a": 3.247, "c": 13.154}, "sites": [["Ta", "2c", 0.25, 0.25, 0.063], ["Ta", "2c", 0.25, 0.25, 0.5673], ["Ta", "2c", 0.25, 0.25, 0.8053], ["Mo", "2c", 0.25, 0.25, 0.3144]], "relaxed_in": "r²SCAN", "starting_structure": "a calculated one from the Alexandria database"}, "ground_state": {"method": "r²SCAN", "program": "dft", "energy_above_hull_meV_per_atom": 15, "magnetic_order": "none"}, "notes_on_the_results": {"notes": ["The gradients are for atoms at rest. Vzz is the tensor's principal value of largest size, in 10²¹ V/m², and η its asymmetry. C_Q is the size of eQVzz/h, for ⁹⁵Mo, which has spin 5/2 and Q = −22 mb (Stone, IAEA, INDC(NDS)-0833, 2021). A site's number counts its element's sites in the structure's order. None is given as a value, since a gradient at Mo didn't settle.", "The gradient at Mo didn't settle, since its Vzz of about −0.20 changes by 0.15 on a coarser mesh of k-points.", "Vzz at other sites: Ta1 +5.22, Ta2 +0.09, Ta3 −0.98. Vzz at Ta2 and Ta3 is unsure, since it changes much with the k-points.", "At another element's site that isn't called unsure, a coarser mesh of k-points may change the gradient by up to a quarter, or by 0.04 × 10²¹ V/m² where it is small.", "The remaining notes are on the crystal's structure and ground state.", "Another structure of this formula, one from Alexandria in space group Immm, lies 8 meV per atom below the crystal."]}, "run_times": {"this_property": ["r²SCAN single point with electric field gradients (8 atoms, 2,888 k-points): 12 s on 16 vCPUs (Intel Xeon).", "r²SCAN single point with electric field gradients (8 atoms, 1,350 k-points): 23 s on 4 vCPUs (Intel Xeon).", "Together these used 4.7 vCPU-minutes."]}}